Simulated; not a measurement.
{"material": "amorphous Y₆₂Ta₃₂Al₆ oxide", "family": "amorphous high-κ oxides", "design": {"base": "Y", "second": "Ta", "second_percent": 32, "third": "Al", "third_percent": 6, "fourth": null, "fourth_percent": 0, "nitrogen": 0}, "nominal_atomic_percent": {"Al": 2.13, "O": 64.54, "Ta": 11.35, "Y": 21.99}, "method": "One cell of this glass, which learned potentials quenched from the melt and DFT then relaxed. One cell's values scatter about the glass's. Springs kept the hot anions from pairing. So fast a quench leaves more disorder than a real glass has, and the composition may really crystallise or unmix. VASP then calculated the cells in r²SCAN+rVV10 at one k-point, without spin. A cell counts as relaxed if no force is over 0.15 eV/Å. A learned potential proposes how the ions follow a strain or a field, and directions in which it slides are pinned. That can leave one cell's modulus a fifth too high. The moduli are Voigt's averages, an upper bound. Neighbours are counted within 1.32 times the cation's usual distance to its three nearest anions, and their means are over the cations. The mean bond length averages each kind of bond's median. The formation energy is from the elements' crystals and molecules, whose runs had their own cutoff and k-meshes, with no correction. The electrons' responses are plain r²SCAN's. The spectrum is of independent electrons on a finer mesh, with the empty bands raised by HSE06's shift. Tauc's line is fitted where α is 30,000 to 200,000 per cm, and no gap is given where it ends well below the cells' lowest transitions. The index is at 633 nm, from ε∞ in a finite field, with that spectrum's dispersion.", "check_against_measurements": {"summary": "Against measurements on dense films and bulk glasses of oxides and oxynitrides, this method's mean error, and its root-mean-square error in a change, were: density 1% low and 5% (45 cases); Young's modulus 18% low and 21% (29 cases); index 1% high and 3% (34 cases); dielectric constant κ 3% low and 37% (76 cases); Tauc gap 13% low and 23% (31 cases, and 1 with no value). Over amorphous materials of all sorts, they were 1% high and 2% for 50 bond lengths, and 1% high and 13% for 53 coordination numbers. No formation energy or thermal conductivity was compared.", "properties": {"density": {"bar": "met", "least_change_taken_as_resolved": "12%"}, "Young's modulus": {"bar": "missed, with an error in a change of 21% (23% among films), against a bar of 11% and 64% for predicting no change", "least_change_taken_as_resolved": "26%"}, "refractive index": {"bar": "missed, with an error in a change of 4.1% among films, against a bar of 3.5% and 19% for predicting no change", "least_change_taken_as_resolved": "7%"}, "dielectric constant κ": {"bar": "missed, with an error in a change of 37% (45% among films), against a bar of 15% and 90% for predicting no change", "least_change_taken_as_resolved": "57%"}, "Tauc gap": {"bar": "missed, with an error in a change of 23%, against a bar of 9% and 39% for predicting no change", "least_change_taken_as_resolved": "26%"}, "mean bond length": {"bar": "missed, with an error in a change of 2.7% among films, against a bar of 2% and 22% for predicting no change", "least_change_taken_as_resolved": "4%"}, "mean coordination number": {"bar": "missed, with an error in a change of 13% (15% among films), against a bar of 10% and 69% for predicting no change", "least_change_taken_as_resolved": "17%"}}}, "atoms_in_the_cell": {"Al": 2, "O": 66, "Ta": 12, "Y": 22}, "density_g_per_cm3": 6.375, "youngs_modulus_gpa": 122.219, "mean_coordination": 6.5, "mean_bond_length_angstrom": 2.196, "formation_energy_ev_per_atom": -3.571, "static_dielectric_constant": 19.091, "refractive_index": 2.022, "tauc_gap_ev": 5.219, "bulk_modulus_gpa": 100.575, "shear_modulus_gpa": 47.099, "electronic_dielectric_constant": 3.96, "hse06_gap_between_levels_at_gamma_ev": 5.052, "failures": [], "structure_from_the_learned_potential": {"cubic_cell_side_angstrom": 11.153, "positions_angstrom": {"Al": [[5.712, 1.58, 9.627], [2.321, 5.998, 2.133]], "O": [[4.67, 3.044, 8.728], [3.937, 6.67, 2.545], [6.27, 7.571, 5.802], [1.983, 0.45, 3.999], [0.619, 5.818, 6.634], [5.136, 5.719, 7.545], [0.491, 2.84, 5.931], [1.436, 6.968, 3.367], [6.52, 5.279, 9.785], [3.453, 11.079, 6.495], [2.768, 9.457, 10.166], [9.376, 2.038, 10.852], [5.145, 1.782, 4.414], [4.614, 7.222, 9.875], [9.107, 6.64, 1.39], [0.218, 0.366, 1.077], [8.977, 6.945, 4.142], [1.925, 8.099, 7.409], [7.511, 9.296, 4.274], [0.678, 2.288, 2.781], [8.899, 9.069, 9.129], [4.076, 2.022, 1.401], [8.888, 9.421, 6.454], [0.094, 7.989, 9.663], [2.187, 4.287, 1.979], [5.882, 9.184, 8.206], [6.806, 5.023, 4.179], [4.909, 9.846, 3.767], [4.395, 4.642, 0.109], [6.612, 7.308, 2.67], [8.082, 2.077, 4.804], [3.408, 8.041, 5.054], [9.206, 4.342, 2.953], [8.511, 6.859, 7.121], [9.168, 4.005, 6.161], [10.019, 10.036, 3.444], [10.6, 4.189, 0.582], [2.972, 2.51, 5.606], [9.197, 6.125, 9.76], [6.491, 11.104, 6.234], [10.051, 8.874, 0.792], [9.556, 1.449, 2.387], [6.749, 1.697, 8.195], [1.02, 2.272, 10.838], [4.385, 0.462, 9.257], [6.362, 3.315, 6.192], [0.131, 8.17, 5.326], [6.83, 2.482, 2.335], [10.77, 0.846, 4.796], [1.204, 9.586, 2.339], [6.908, 4.969, 1.316], [2.886, 5.503, 5.503], [1.775, 1.783, 7.833], [0.284, 10.854, 9.275], [4.814, 3.995, 3.106], [0.369, 4.04, 8.802], [0.837, 10.744, 6.736], [4.924, 8.92, 1.285], [7.383, 10.358, 1.809], [7.232, 7.878, 10.764], [9.135, 1.122, 7.22], [2.799, 5.18, 9.051], [6.719, 0.087, 10.268], [6.402, 2.628, 10.947], [1.92, 6.565, 0.47], [8.696, 3.551, 8.628]], "Ta": [[5.284, 3.369, 1.28], [1.455, 1.126, 5.84], [6.458, 3.034, 4.177], [9.173, 7.869, 10.597], [6.322, 9.201, 2.697], [1.67, 7.166, 5.714], [0.24, 0.128, 2.994], [8.052, 2.716, 7.034], [4.748, 4.864, 9.134], [10.823, 2.366, 1.04], [8.119, 7.868, 5.563], [8.076, 5.749, 2.714]], "Y": [[6.676, 7.143, 8.5], [10.861, 9.133, 7.708], [7.563, 10.701, 8.177], [10.136, 2.973, 4.343], [7.805, 1.053, 0.895], [0.716, 9.739, 11.107], [4.853, 1.646, 6.67], [8.663, 11.083, 4.959], [2.446, 10.962, 8.473], [10.652, 8.019, 2.901], [4.779, 6.09, 4.632], [10.908, 1.901, 8.916], [5.06, 9.652, 10.266], [5.476, 6.676, 0.699], [3.122, 8.759, 2.974], [4.962, 9.546, 6.028], [8.399, 4.314, 10.733], [1.975, 4.054, 7.065], [2.37, 7.367, 9.524], [1.555, 4.419, 10.844], [2.945, 2.586, 3.276], [9.999, 5.269, 7.787]]}}, "structure_relaxed_by_dft": {"cubic_cell_side_angstrom": 11.091, "positions_angstrom": {"Al": [[5.656, 1.591, 9.557], [2.346, 5.965, 2.17]], "O": [[4.609, 3.054, 8.666], [3.954, 6.631, 2.584], [6.341, 7.493, 5.828], [1.955, 0.431, 3.975], [0.653, 5.804, 6.664], [5.118, 5.697, 7.419], [0.44, 2.837, 5.958], [1.458, 6.917, 3.421], [6.473, 5.274, 9.726], [3.419, 10.972, 6.416], [2.759, 9.398, 10.122], [9.335, 2.059, 10.808], [5.063, 1.743, 4.373], [4.573, 7.15, 9.773], [9.008, 6.543, 1.263], [0.205, 0.376, 1.069], [8.953, 6.875, 4.056], [1.928, 8.106, 7.376], [7.461, 9.223, 4.255], [0.67, 2.307, 2.798], [8.828, 9.045, 9.089], [4.044, 1.974, 1.393], [8.841, 9.438, 6.407], [0.05, 7.899, 9.64], [2.209, 4.258, 1.998], [5.876, 9.124, 8.137], [6.795, 5.001, 4.128], [4.902, 9.784, 3.759], [4.316, 4.609, 0.082], [6.625, 7.276, 2.595], [8.024, 2.107, 4.803], [3.429, 7.98, 5.071], [9.158, 4.258, 2.823], [8.627, 6.905, 7.09], [9.08, 4.056, 6.114], [9.976, 9.946, 3.468], [10.601, 4.206, 0.551], [2.921, 2.488, 5.589], [9.065, 6.105, 9.655], [6.465, 11.076, 6.178], [9.989, 8.814, 0.824], [9.511, 1.403, 2.414], [6.697, 1.719, 8.139], [1.06, 2.251, 10.817], [4.37, 0.449, 9.114], [6.265, 3.319, 6.139], [0.068, 8.074, 5.323], [6.78, 2.444, 2.314], [10.687, 0.872, 4.771], [1.195, 9.521, 2.33], [6.805, 4.918, 1.302], [2.851, 5.452, 5.467], [1.766, 1.728, 7.794], [0.265, 10.763, 9.228], [4.789, 3.963, 3.105], [0.387, 3.987, 8.782], [0.784, 10.656, 6.688], [4.874, 8.886, 1.273], [7.4, 10.319, 1.828], [7.143, 7.878, 10.684], [9.085, 1.145, 7.175], [2.765, 5.182, 8.97], [6.668, 0.102, 10.21], [6.353, 2.628, 10.868], [1.945, 6.568, 0.523], [8.637, 3.542, 8.581]], "Ta": [[5.235, 3.351, 1.256], [1.395, 1.111, 5.819], [6.374, 3.01, 4.146], [9.109, 7.814, 10.558], [6.298, 9.151, 2.654], [1.67, 7.121, 5.688], [0.216, 0.13, 2.981], [7.98, 2.727, 6.976], [4.714, 4.89, 9.045], [10.783, 2.388, 1.053], [8.169, 7.845, 5.509], [8.022, 5.691, 2.675]], "Y": [[6.718, 7.105, 8.41], [10.746, 9.039, 7.664], [7.537, 10.671, 8.123], [10.066, 2.996, 4.33], [7.763, 1.054, 0.876], [0.719, 9.681, 11.07], [4.787, 1.611, 6.648], [8.574, 11.052, 4.891], [2.417, 10.818, 8.39], [10.63, 7.96, 2.89], [4.784, 6.043, 4.72], [10.836, 1.873, 8.874], [5.053, 9.583, 10.184], [5.413, 6.64, 0.683], [3.132, 8.729, 2.965], [4.97, 9.476, 6.004], [8.346, 4.312, 10.689], [1.981, 4.006, 7.057], [2.32, 7.326, 9.477], [1.63, 4.374, 10.809], [2.937, 2.545, 3.283], [9.966, 5.228, 7.767]]}}, "run_times": ["melt and quench on the learned potential PET-MAD-S 1.6 (with VASP's single points, to correct its pressure), 6 runs (96 to 102 atoms): 8,175 to 9,013 s each on 4 vCPUs (AMD EPYC).", "r²SCAN+rVV10 relaxation in VASP, 6 runs (96 to 102 atoms): 281 to 2,901 s each on 16 vCPUs (AMD EPYC, Intel Xeon).", "r²SCAN response to a field in VASP, 4 runs (96 to 102 atoms): 1,045 to 1,536 s each on 16 vCPUs (AMD EPYC, Intel Xeon).", "r²SCAN+rVV10 force constants in VASP, 4 runs (96 to 102 atoms): 455 to 804 s each on 16 vCPUs (AMD EPYC, Intel Xeon).", "r²SCAN+rVV10 elastic constants in VASP, 6 runs (96 to 102 atoms): 1,010 to 1,914 s each on 16 vCPUs (AMD EPYC).", "HSE06 levels in VASP, 4 runs (96 to 102 atoms): 233 to 530 s each on 16 vCPUs (AMD EPYC).", "r²SCAN optical spectrum in VASP, 4 runs (96 to 102 atoms): 833 to 900 s each on 16 vCPUs (AMD EPYC, Intel Xeon)."]}